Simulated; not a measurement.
{"formula": "ErSi2", "space_group": "P6/mmm", "property": "relaxed structure and ground state", "method": {"name": "r²SCAN", "program": "VASP 6.6.1", "in_general": "The crystal is relaxed with density functional theory in VASP, a plane-wave PAW code, using r²SCAN, a meta-GGA functional, with spin. DFT starts from a learned potential's guess (PET-MAD or PET-OMat) where that lies near the starting structure, and from the starting structure too where the guess goes far. A few collinear magnetic orders are tried wherever a moment survives, and the relaxation keeps the starting symmetry unless such an order lowers it. All this is at 0 K, for perfectly ordered crystals, without zero-point energy, spin–orbit coupling, a Hubbard U or long-range dispersion forces. VASP gives the energies, forces and stresses, and our own optimiser moves the atoms and the cell, with the stress corrected for the finite cutoff.", "caveats": ["Holding 4f in the core leaves false steps in formation energy. Beyond La's own error against measurement, our sesquioxides in plain r²SCAN are bound too weakly by 0.4 eV for each Pr, 0.2 for Nd and 0.1 for Sm, Gd or Lu, and too strongly by 0.1 for Tb to Er and 0.25 for Tm.", "The steps are smaller in halides and alloys. The energy above competing phases mostly cancels these steps. A frozen 4f shell overstates the lanthanides' contraction. In our r²SCAN tests against measured cells, insulators' volumes were typically 2% too large with Pr or Nd and 1 to 2% too small with Dy to Tm, against 0.5% too large with Y, La or Lu.", "The real crystal lacks some of its Si. This is the ideal structure, with none missing.", "Our PAW files hold the 4f electrons of Er in the core, as those of a trivalent ion, so its 4f moments and levels are left out unless a method treats that shell by name."]}, "notes": ["Er is calculated as trivalent, with its 4f electrons held in the core, so their moment and levels are left out.", "Holding 4f in the core leaves false steps in formation energy. Beyond La's own error against measurement, our sesquioxides in plain r²SCAN are bound too weakly by 0.4 eV for each Pr, 0.2 for Nd and 0.1 for Sm, Gd or Lu, and too strongly by 0.1 for Tb to Er and 0.25 for Tm. The steps are smaller in halides and alloys. The energy above competing phases mostly cancels these steps. A frozen 4f shell overstates the lanthanides' contraction. In our r²SCAN tests against measured cells, insulators' volumes were typically 2% too large with Pr or Nd and 1 to 2% too small with Dy to Tm, against 0.5% too large with Y, La or Lu."], "structure": {"cell": {"a": 4.052, "c": 3.901}, "sites": [["Er", "1a", 0, 0, 0], ["Si", "2d", "1/3", "2/3", 0.5]], "relaxed_in": "r²SCAN", "starting_structure": "a calculated one from the Materials Project", "before_relaxation": {"space_group": "P6/mmm", "cell": {"a": 4.07, "c": 3.862}, "sites": [["Er", "1a", 0, 0, 0], ["Si", "2d", "1/3", "2/3", 0.5]]}}, "values": {"volume_Å3_per_atom": 18.49, "density_g_per_cm3": 6.69, "band_gap_eV": 0.0, "magnetic_order_without_4f_moments": "none"}, "notes_on_the_results": {"notes": ["Relaxed ErSi₂: space group P6/mmm, 3 atoms in the primitive cell, 18.49 Å³ per atom, 6.69 g/cm³", "Neighbours: Er has 12 Si at 3.05 Å. Si has 3 Si at 2.34 Å and 6 Er at 3.05 Å. The shortest Er–Er distance is 3.90 Å.", "Formation energy: −0.512 eV per atom, from hcp Er (space group P6_3/mmc; taken without spin, though weak 5d moments would lower it by about 20 meV per atom) and Si (space group Fd-3m).", "Magnetism: no moments. No lower state came from starting with parallel spins. Er's 4f moment is left out, since its 4f electrons are held in the core.", "Band gap (r²SCAN): none, so it is a metal. The density of states at the Fermi level, averaged over about 0.1 eV, is 0.58 per eV per atom."]}, "run_times": {"this_calculation": ["The learned potential PET-OMat, first guess at the structure, which DFT may not use (3 atoms): 8 s on 4 vCPUs (AMD EPYC).", "VASP, r²SCAN single point, 3 runs (3 atoms, light settings): from 15 s (8×8×8 k-mesh) to 32 s (8×8×8 k-mesh, spin-polarised) on 4 vCPUs (AMD EPYC), summing to 63 s.", "The learned potential PET-OMat, finite-difference Hessian to precondition DFT's relaxation, 2 runs (3 atoms): 11 to 12 s each on 4 vCPUs.", "VASP, r²SCAN relaxation, 2 runs (3 atoms): 67 s (8×8×8 k-mesh, 4 steps) and 1.9 min (2,366 k-points, 3 steps) on 4 vCPUs (AMD EPYC).", "VASP, r²SCAN single point with band energies (3 atoms, 10×10×10 k-mesh, bands at 188 k-points): 47 s on 4 vCPUs (AMD EPYC).", "Together these used 21 vCPU-minutes."]}}